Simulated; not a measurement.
{"formula": "CaZrSi2O7", "space_group": "C2", "property": "piezoelectric response", "method": {"name": "r²SCAN, from the Berry phases and stresses of strained cells, the Born charges and the vibrations at Γ, at 0 K", "program": "dft", "known_error": "In our tests of r²SCAN on three crystals like wurtzite, d₃₃ was 2 to 20% from the measured one, and a soft crystal's coefficients, or those whose electrons' and atoms' parts largely cancel, can be much further off."}, "notes": ["The coefficients are the independent ones of one domain, in Voigt's notation, with x along a and y in the plane of a and b. e is for a held strain, and d for a free crystal.", "The remaining notes are on the crystal's structure and ground state.", "The gap in r²SCAN is typically 20 to 30% too narrow, by our tests."], "values": {"largest_longitudinal_e_C_per_m2": 0.75, "largest_longitudinal_d_pC_per_N": 5.3, "largest_shear_d_pC_per_N": 12.0, "size_of_hydrostatic_d_pC_per_N": 0.9, "largest_longitudinal_g_mV_m_per_N": 52.4, "largest_thickness_coupling_k2_percent": 2.6, "largest_shear_thickness_coupling_k2_percent": 8.5, "largest_clamped_film_e31f_C_per_m2": 1.16, "largest_harvesting_figure_GPa": 10.7, "e_C_per_m2": {"e14": 0.59, "e16": 0.43, "e21": 0.05, "e22": -0.12, "e23": -0.25, "e25": 0.07, "e34": -0.75, "e36": -0.06}, "d_pC_per_N": {"d14": 6.0, "d16": 5.0, "d21": 1.0, "d22": -0.4, "d23": -1.5, "d25": 1.4, "d34": -10.7, "d36": 3.3}, "elastic_constants_GPa": {"C11": 273, "C12": 89.9, "C13": 108, "C22": 207, "C23": 125, "C33": 225, "C44": 77.9, "C55": 94.3, "C66": 57.3, "C15": -16.5, "C25": 41.6, "C35": 21.4, "C46": 23.6}}, "structure": {"cell": {"a": 6.855, "b": 8.675, "c": 4.69, "beta": 101.52}, "sites": [["Ca", "2a", 0, 0, 0], ["Zr", "2a", 0, 0.6084, 0], ["Si", "4c", 0.2132, 0.2858, 0.4186], ["O", "2b", 0, 0.2338, 0.5], ["O", "4c", 0.1247, 0.7929, 0.2802], ["O", "4c", 0.1909, 0.4469, 0.2366], ["O", "4c", 0.235, 0.6464, 0.7872]], "relaxed_in": "r²SCAN", "starting_structure": "a measured one from the Crystallography Open Database"}, "ground_state": {"method": "r²SCAN", "program": "dft", "energy_above_hull_meV_per_atom": 9, "magnetic_order": "none"}, "notes_on_the_results": {"notes": ["The longitudinal e is largest in size along (x, y, z) = (−0.17, 0.60, 0.79), at −0.75 C/m². Of that, −0.07 comes from the electrons with the atoms held, and −0.68 from the atoms' shifts, to which the vibration at 83 cm⁻¹ (77% Ca and 10% O, by kinetic energy) gives −0.56.", "A plate's most nearly longitudinal thickness vibration has a coupling k² of up to 2.6%, with the plate's normal along (x, y, z) = (−0.22, 0.61, 0.76). Along it, the static permittivity with the cell held is 11.1, and the stiffness against stretching is 220 GPa. A shear thickness vibration's k² is up to 8.5%, with the normal along (x, y, z) = (−0.25, 0.00, 0.97). Its motion is along (x, y, z) = (0.00, 1.00, 0.00), with an e of 0.81 C/m² in size and a stiffness at zero field of 65.1 GPa. The static permittivity along that normal is 12.2.", "In a film that its substrate holds in the plane, the transverse coefficient e₃₁,f, which is the charge on its faces for a stretch in the plane, is up to 1.16 C/m² in size, with the film's normal along (x, y, z) = (−0.60, 0.35, 0.72). With that normal, e₃₁,f is +1.16 C/m² for a stretch along (x, y, z) = (−0.33, 0.71, −0.62), against −0.18 for one across that. Of the +1.16, +0.03 comes from the electrons with the atoms held, and +1.13 from the atoms' shifts, to which the vibration at 83 cm⁻¹ (77% Ca and 10% O, by kinetic energy) gives +1.22. The harvesting figure e₃₁,f²/ε is up to 10.7 GPa, with the normal along (x, y, z) = (−0.52, 0.42, 0.74), where e₃₁,f is 1.14 C/m² in size and the film's relative permittivity is 13.8.", "In size, the largest longitudinal d is 5.3 pC/N, along (x, y, z) = (−0.21, 0.59, 0.78). The largest voltage coefficient g of a plate with electrodes on its faces, which is d over the free crystal's permittivity, both along its normal, is 52.4 mV m/N, along (x, y, z) = (−0.11, 0.63, 0.77). The largest shear coefficient of any cut is 12.0 pC/N in size, with the field along (x, y, z) = (−0.26, 0.00, 0.96), and the shear in a plane that contains the field. The hydrostatic coefficient, which is the polarisation that an equal pressure on all sides gives, is 0.9 pC/N in size. For a field along the polar axis, in whichever sense gives the larger result, the least of the three principal strain coefficients is −1.2 pC/N."]}, "run_times": {"this_property": ["r²SCAN DFPT Γ-point phonons, permittivity and Born charges with their ground state (11 atoms, 75 k-points, 75-point k-mesh for the density and further k-points of its own for the field's response): 24 s on 16 vCPUs (AMD EPYC).", "r²SCAN single point with Berry-phase polarisation, 9 runs (11 atoms, 150 k-points): 24 to 60 s each on 4 vCPUs, summing to 5.7 min.", "Together these used 29 vCPU-minutes."]}}